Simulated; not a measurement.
{"formula": "KF", "space_group": "Fm-3m", "property": "the elastic constants, and the bulk, shear and Young's moduli", "method": {"name": "small strains, starting from the crystal as relaxed in rVV10", "program": "VASP 6.6.1", "run_in": "rVV10", "as_run": ["VASP strained the relaxed crystal, in rVV10."], "in_general": "The cell is strained slightly along each independent direction, its atoms are relaxed, and the elastic constants are read from the stresses, in the ground state's own method and magnetic order. The moduli are Hill's means for a dense polycrystal at 0 K. They say how a perfect crystal gives at first, and nothing of when it yields or breaks. Our DFT code, VASP or ABINIT gives the forces and stresses, and our own scripts fit the constants to them. Outside our DFT code they also relax the atoms, and they correct VASP's stress for its cutoff."}, "notes": ["VASP strained the relaxed crystal, in rVV10."], "values": {"bulk_modulus_in_GPa": 37, "shear_modulus_in_GPa": 19, "Young's_modulus_in_GPa": 49}, "structure": {"cell": {"a": 5.312}, "sites": [["K", "4a", 0, 0, 0], ["F", "4b", 0.5, 0.5, 0.5]], "relaxed_in": "rVV10", "starting_structure": "a measured one from the Crystallography Open Database"}, "notes_on_the_results": {"notes": ["Elastic constants in GPa (atoms relaxed under strains of about 1%): C₁₁ = 82.1, C₁₂ = 14.2, C₄₄ = 12.6.", "A polycrystal, by Hill's mean: bulk modulus 36.8 GPa, shear modulus 19.0 GPa, Young's modulus 48.5 GPa, Poisson's ratio 0.28."]}, "run_times": {"this_calculation": ["The learned potential PET-OMat, finite-difference Hessian to precondition DFT's relaxation, 2 runs (2 atoms): 1 s each on 4 vCPUs (AMD EPYC).", "VASP, rVV10 relaxation in a fixed cell for the elastic constants, 2 runs (2 atoms, 8×8×8 k-mesh, 1 step): 18 to 28 s each on 16 vCPUs (AMD EPYC).", "Together these used 12 vCPU-minutes."]}}